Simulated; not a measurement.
{"formula": "HfTiRh", "space_group": "P4/nmm", "property": "electric field gradients and quadrupole couplings", "method": {"name": "r²SCAN", "program": "dft", "known_error": "In our tests on 74 crystals, 83 quadrupole couplings of various elements lay typically 10% from the measured ones, and within 25% four times in five, though small ones can be far off."}, "notes": ["The gradients are for atoms at rest. Vzz is the tensor's principal value of largest size. A coupling is the size of eQVzz/h, for the isotope's tabulated quadrupole moment Q (Stone, IAEA, INDC(NDS)-0833, 2021).", "Spin–orbit coupling is left out, which can move the gradients at and beside Hf. In our tests it moved some heavy elements' by next to nothing, and Bi's in Bi₂Se₃ by over half."], "caution": "Some of these results are doubtful; see the notes after them.", "structure": {"origin_choice": 2, "cell": {"a": 3.135, "c": 10.316}, "sites": [["Hf", "2c", 0.25, 0.25, 0.101], ["Ti", "2c", 0.25, 0.25, 0.4174], ["Rh", "2c", 0.25, 0.25, 0.7291]], "relaxed_in": "r²SCAN", "starting_structure": "a calculated one from the Open Quantum Materials Database"}, "values": {"sites": {"Hf": {"Vzz_1e21_V_per_m2": 5.24, "asymmetry": 0.0, "isotope": "177Hf", "quadrupole_coupling_size_MHz": 427, "highest_NQR_line_MHz": 91.5}, "Ti": {"Vzz_1e21_V_per_m2": 0.83, "asymmetry": 0.0, "Vzz_axis": "along c", "isotope": "49Ti", "quadrupole_coupling_size_MHz": 4.96, "highest_NQR_line_MHz": 1.06}, "Rh": {"Vzz_1e21_V_per_m2": -0.92, "asymmetry": 0.0}}}, "ground_state": {"method": "r²SCAN", "program": "dft", "energy_above_hull_meV_per_atom": 22, "magnetic_order": "none"}, "notes_on_the_results": {"notes": ["At Hf and Rh, a coarser mesh of k-points may change the gradient by up to a quarter, or by 0.04 × 10²¹ V/m² where it is small."]}, "run_times": {"this_property": ["r²SCAN single point with electric field gradients (6 atoms, 3,920 k-points): 14 s on 16 vCPUs (AMD EPYC).", "r²SCAN single point with electric field gradients (6 atoms, 1,800 k-points): 21 s on 4 vCPUs (AMD EPYC).", "Together these used 5.1 vCPU-minutes."]}}